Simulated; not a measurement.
{"material": "SrVO₃ on AlN(000-1)", "family": "contacts to nitride semiconductors", "design": {"semiconductor": "AlN", "face": "(000-1)", "contact": "SrVO3"}, "name": "SrVO₃ on AlN(000-1)", "semiconductor": "AlN", "semiconductor_face": "(000-1)", "contact": "SrVO3", "contact_structure": "relaxed from COD 1512117", "contact_space_group": "Pm-3m", "spin": "none, so any magnetic order is left out", "terminating_element": null, "segregated_element": null, "method": "Periodic cells of alternating semiconductor and contact, each with two interfaces and its own orientation of the contact, which takes the strain. The learned potential PET-MAD chose each cell's endings and arrangement. Our DFT code then relaxed all but the semiconductor's middle in r²SCAN (PAW, 480 eV). A barrier joins r²SCAN's Fermi level to the bulk's HSE06 band edges through the electrostatic potential in that middle, with spin–orbit coupling in the valence edge. It is the named face's, and the interface energy is the mean of that face's and the opposite one's. The interface energy is against the bulk semiconductor and the strained contact, whose strain energy is the learned potential's, at the chemical potentials given, which are in the middle of any range that is left free, and against the pure element for any added atoms. That with no reservoir has each cell at the potentials that favour it least, of those that the two crystals allow. A relaxation has settled once its forces are under 0.12 eV/Å and the next step promises under 0.03 eV, or once they are under 0.35 eV/Å and two steps have gained under 0.03 eV.", "check_against_measurements": {"summary": "This method failed its comparison with measurements on such contacts. Against published electron barriers of 13 contacts on GaN and AlN, it was 1.16 eV off (root mean square), though studies of n-type and p-type layers differ by more than that among themselves. Within one study, the difference between two contacts was 1.00 eV off, which is worse than the 0.42 eV of predicting none. AlGaN₂, BN, most compounds and interface energies are unchecked. That comparison came before the search was made to favour stoichiometric faces, and a rerun of most of its cases was still worse than predicting none. The calculated gaps of GaN and AlN are 3.15 and 5.61 eV, against a measured 3.43 (Liu et al., MRS Proceedings) and 6.02 (Physical Review B 82, 075208, 2010). So these values are this method's, and aren't known to be a real contact's.", "properties": {}}, "notes": ["on this polar face the barrier is rough, as the potential's slope in the semiconductor's middle is followed in a straight line to the face", "every interface is clean and at 0 K; the search lets the outer 3 to 4 Å of each crystal mix, which for a reactive metal can take up most or all of the contact, as that may be only 11 Å thick", "the search is short and can miss the lowest arrangement, and the barriers have no image lowering or band bending", "the k-mesh is shifted to leave out the zone's centre, so states at a band's very edge aren't sampled; a negative barrier means that the Fermi level lies in the band, and its size is rough", "VASP supplied the band edges' small steps from the k-mesh to the true extrema, and the spin–orbit shift", "in choosing the cells, any more or less N than a stoichiometric face has was priced at whichever end of the semiconductor's range of chemical potentials favours it least", "the search could add or remove outer atoms, so the element that meets the contact needn't be the one that usually ends this face"], "caution": "Some of these results are doubtful; see the notes after them.", "electron_barrier_eV": 4.87, "hole_barrier_eV": 0.74, "hse06_band_gap_eV": 5.61, "interface_energy_J_per_m2": -2.07, "interface_energy_with_no_reservoir_J_per_m2": 4.33, "values_are": "means over the cells", "cells_without_a_result": 0, "barrier_standard_error_eV": 0.27, "barrier_standard_error_is": "from the 0.27 eV by which such a contact's cells usually scatter", "chemical_potentials_against_the_elements_eV": {"Al": -1.63, "N": -1.63, "Sr": -5.05, "V": -5.05, "O": -1.68}, "cells": [{"contact_face": "(111)", "contact_strains_percent": [-0.6, -0.6], "area_angstrom2": 25.1, "formula": "Al27N24O18Sr4V5", "electron_barrier_eV": 4.87, "hole_barrier_eV": 0.74, "interface_energy_J_per_m2": -2.07, "rough_electron_barrier_at_the_opposite_face_eV": 2.77, "k_mesh": [6, 6, 1], "largest_force_eV_per_angstrom": 0.094, "relaxation_settled": true, "thickest_mixed_layer_angstrom": 0.8, "contact_atoms": 27, "contact_atoms_over_3.6_angstrom_from_the_semiconductors": 13, "structure_from_the_learned_potential": {"lattice_angstrom": [[4.659, 2.69, 0.0], [-4.659, 2.69, 0.0], [-1.781, 0.833, 33.881]], "species": ["Sr", "O", "O", "O", "V", "Al", "O", "O", "O", "Al", "Al", "Al", "N", "N", "N", "Al", "Al", "Al", "N", "N", "N", "Al", "Al", "Al", "N", "N", "N", "Al", "Al", "Al", "N", "N", "N", "Al", "Al", "Al", "N", "N", "N", "Al", "Al", "Al", "N", "N", "N", "Al", "Al", "Al", "N", "N", "N", "Al", "Al", "Al", "N", "N", "N", "Al", "Al", "O", "O", "O", "V", "O", "O", "O", "Sr", "V", "O", "O", "O", "Sr", "V", "O", "O", "O", "Sr", "V"], "cartesian_positions_angstrom": [[0.173, 1.958, -14.27], [-2.24, 3.494, -14.364], [0.295, 4.474, -14.2], [2.686, 3.494, -14.149], [3.213, 1.929, -13.138], [-3.063, 1.788, -12.78], [1.68, 2.784, -12.048], [-1.715, 2.79, -12.046], [0.053, 5.207, -11.973], [-1.554, 2.706, -10.241], [1.559, 2.681, -10.23], [-0.002, 5.376, -10.18], [-1.554, 0.909, -9.672], [0.004, 3.57, -9.663], [1.551, 0.901, -9.657], [-1.556, 0.902, -7.755], [0.0, 3.578, -7.751], [1.555, 0.9, -7.748], [-0.002, 5.378, -7.185], [-1.554, 2.689, -7.173], [1.555, 2.691, -7.173], [-1.553, 2.689, -5.266], [-0.0, -0.001, -5.272], [1.554, 2.69, -5.267], [1.552, 0.896, -4.688], [-1.552, 0.895, -4.687], [-0.0, 3.586, -4.688], [1.553, 0.897, -2.781], [-1.553, 0.897, -2.781], [0.0, 3.586, -2.781], [-1.553, 2.69, -2.193], [0.0, 0.0, -2.193], [1.553, 2.69, -2.193], [-1.553, 2.69, -0.294], [0.0, 0.0, -0.294], [1.553, 2.69, -0.294], [1.553, 0.897, 0.294], [-1.553, 0.897, 0.294], [0.0, 3.586, 0.294], [1.553, 0.897, 2.193], [-1.553, 0.897, 2.193], [0.0, 3.586, 2.193], [-1.553, 2.69, 2.781], [0.0, 0.0, 2.781], [1.553, 2.69, 2.781], [-1.552, 2.689, 4.667], [0.001, -0.0, 4.684], [1.554, 2.689, 4.718], [1.561, 0.875, 5.261], [-1.538, 0.913, 5.261], [-0.021, 3.589, 5.259], [0.028, 3.547, 7.165], [1.573, 0.94, 7.169], [3.06, 3.582, 7.171], [1.552, 2.69, 7.656], [0.001, 5.377, 7.721], [-1.552, 2.69, 7.854], [0.01, 5.364, 9.509], [-1.547, 2.706, 9.717], [-0.728, 1.312, 10.48], [-3.153, 2.706, 10.5], [-0.757, 4.095, 10.506], [0.004, 0.123, 11.976], [0.752, 4.176, 12.923], [3.136, 2.824, 12.907], [0.778, 1.439, 12.895], [-1.552, 2.818, 12.776], [1.556, 2.814, 13.996], [2.36, 1.48, 15.119], [0.005, 2.778, 15.118], [-2.35, 1.484, 15.105], [0.001, 0.116, 15.13], [-1.549, 2.804, 16.185], [-0.847, 1.405, 17.332], [-3.099, 2.855, 17.351], [-0.704, 4.106, 17.374], [1.554, 2.806, 17.302], [0.009, 0.139, 18.36]]}, "structure_relaxed_in_r2scan": {"lattice_angstrom": [[4.659, 2.69, 0.0], [-4.659, 2.69, 0.0], [-1.672, 0.883, 33.846]], "species": ["Sr", "O", "O", "O", "V", "Al", "O", "O", "O", "Al", "Al", "Al", "N", "N", "N", "Al", "Al", "Al", "N", "N", "N", "Al", "Al", "Al", "N", "N", "N", "Al", "Al", "Al", "N", "N", "N", "Al", "Al", "Al", "N", "N", "N", "Al", "Al", "Al", "N", "N", "N", "Al", "Al", "Al", "N", "N", "N", "Al", "Al", "Al", "N", "N", "N", "Al", "Al", "O", "O", "O", "V", "O", "O", "O", "Sr", "V", "O", "O", "O", "Sr", "V", "O", "O", "O", "Sr", "V"], "cartesian_positions_angstrom": [[0.104, 1.886, -14.229], [-2.402, 3.36, -14.266], [0.161, 4.365, -14.206], [2.62, 3.396, -14.178], [3.184, 1.871, -13.114], [-3.053, 1.822, -12.82], [1.698, 2.821, -12.035], [-1.666, 2.779, -12.038], [0.087, 5.264, -12.006], [-1.529, 2.717, -10.236], [1.578, 2.702, -10.233], [0.019, 5.397, -10.213], [-1.53, 0.92, -9.664], [0.023, 3.595, -9.659], [1.572, 0.917, -9.657], [-1.539, 0.912, -7.753], [0.015, 3.594, -7.751], [1.568, 0.91, -7.75], [0.013, 5.39, -7.177], [-1.54, 2.702, -7.172], [1.568, 2.702, -7.172], [-1.546, 2.696, -5.265], [0.007, 0.006, -5.267], [1.561, 2.696, -5.265], [1.559, 0.902, -4.689], [-1.546, 0.902, -4.688], [0.006, 3.592, -4.689], [1.553, 0.897, -2.781], [-1.553, 0.897, -2.781], [0.0, 3.586, -2.781], [-1.553, 2.69, -2.193], [0.0, 0.0, -2.193], [1.553, 2.69, -2.193], [-1.553, 2.69, -0.294], [0.0, 0.0, -0.294], [1.553, 2.69, -0.294], [1.553, 0.897, 0.294], [-1.553, 0.897, 0.294], [0.0, 3.586, 0.294], [1.553, 0.897, 2.193], [-1.553, 0.897, 2.193], [0.0, 3.586, 2.193], [-1.553, 2.69, 2.781], [0.0, 0.0, 2.781], [1.553, 2.69, 2.781], [-1.553, 2.695, 4.67], [-0.001, 0.006, 4.687], [1.553, 2.696, 4.714], [1.56, 0.884, 5.262], [-1.541, 0.919, 5.263], [-0.021, 3.596, 5.262], [0.03, 3.557, 7.17], [1.572, 0.954, 7.169], [3.054, 3.592, 7.171], [1.552, 2.7, 7.676], [-0.001, 5.391, 7.719], [-1.554, 2.703, 7.849], [-0.003, 5.4, 9.509], [-1.555, 2.723, 9.708], [-0.75, 1.331, 10.493], [-3.161, 2.73, 10.5], [-0.755, 4.112, 10.504], [0.003, 0.079, 11.963], [0.751, 4.135, 12.92], [3.137, 2.784, 12.918], [0.774, 1.394, 12.913], [-1.552, 2.772, 12.731], [1.561, 2.772, 13.97], [2.361, 1.445, 15.108], [0.0, 2.745, 15.112], [-2.351, 1.452, 15.1], [0.004, 0.082, 15.117], [-1.545, 2.774, 16.164], [-0.845, 1.383, 17.33], [-3.1, 2.844, 17.339], [-0.702, 4.078, 17.349], [1.557, 2.774, 17.313], [0.004, 0.098, 18.342]]}}], "notes_on_the_results": {"notes": ["a negative interface energy may mean that the two crystals gain by reacting, or may come from where a free chemical potential was put in its range. The barrier is that of the arrangements found, and another search could give a different one", "the search could add or remove atoms at the chemical potentials given, as if from a reservoir, and the interface energy includes what that gained; had the two crystals been their only source, with pure elements left over, the same cells would give 4.33 J/m², or less if those elements reacted in turn"]}, "run_times": ["structure search with the learned potential PET-MAD, 2 runs (78 to 143 atoms): 445 to 689 s each on 16 vCPUs (Intel Xeon).", "r²SCAN relaxation in our DFT code (78 atoms): 295 s on 16 vCPUs (Intel Xeon).", "r²SCAN single point in our DFT code (78 atoms): 150 s on 16 vCPUs (Intel Xeon)."]}